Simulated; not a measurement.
{"compound": "Ni(hfac)2(MeCN)2", "formula": "C14H8F12N2NiO4", "g_per_mol": 554.9, "ligands_with_charges_guessed_from_their_bond_lengths": {"hfac": "FC(F)(F)C(=O)C=C([O-])C(F)(F)F, bound by 2 O", "MeCN": "CC#N, bound by 1 N"}, "crystal": "The start is a measured structure (at 90 K, Southerland et al., 2007, doi:10.1107/S1600536807038226; COD 2215057). As it's used here, it's in Cmce and is made of molecules, with 2 C14H8F12N2NiO4 in a primitive cell.", "method": "Plane-wave PAW DFT in VASP 6.6.1, at 520 eV, without spin–orbit coupling. rev-vdW-DF2 relaxed the crystal, with its cell and in its starting symmetry unless a mode at Γ proved clearly unstable, and the free molecule. r²SCAN-D4, r²SCAN+rVV10 and, in all but the dearest crystals, PBE0-D4 are single points on those structures. The compound is taken to stay this crystal and to evaporate whole: melting, other crystal forms, the loss of a ligand and decomposition weren't calculated, so a value doesn't show that it can be sublimed. Each molecule is in a cube that keeps it over 9 Å from its images, with a dipole correction. The crystal's k-mesh is 3×3×2 for its energies, in a primitive cell of 7.0×10.9×13.8 Å. This crystal has no PBE0-D4, as it would probably have taken over 10 hours on the one machine of 32 CPUs that a run has. No larger or smaller molecule was tried in the vapour. Its vibrations weren't calculated, so it has no vapour pressure, and the crystal's stability is untested.", "known_errors": ["In a check against measurements, rev-vdW-DF2 met our marks for enthalpies and temperatures, but missed our mark for changes between like compounds. They're mostly halides, carbonyls, cyclopentadienyls and β-diketonates, with no amide or alkoxide. Some vibrations, single points and gases' shapes were redone after its first scores.", "On 69 measured crystals the enthalpy's mean error was 13% in rev-vdW-DF2, 13% in r²SCAN-D4, 19% in r²SCAN+rVV10 and 11% in PBE0-D4, with biases of +8%, +3%, +17% and +3%. Part of that is the measurements', as two of one compound differ by 13% on average, in the 39 that have several. In rev-vdW-DF2 the change between 92 like pairs was off by 14 kJ/mol (81% of its mean size), with the right sign in 40 of the 53 changes of 10 kJ/mol or more.", "On 29, the kelvins at which a measured pressure is reached were off by 8%, 12%, 8% and 12%, in that order of methods, and the pressures by a mean 1.0, 1.6, 1.0 and 1.7 powers of ten. For the 16 metal-organics, hypothetical packings included, log10 of the calculated pressure over the measured one averaged +1.2, +1.9, +0.1 and +2.4, and 9 M(acac)3's entropies of sublimation were 12 to 20% too high, which r²SCAN+rVV10's high enthalpies offset.", "Hypothetical packings were off by 24% in 25 enthalpies and 15% in 6 temperatures, in rev-vdW-DF2. The worst temperature, ZrBr4's, was off by -44%.", "A second DFT program, our DFT code, repeated 44 early crystals' static energies on the same structures. It differed by a mean 1.5% in r²SCAN+rVV10, but was always lower in rev-vdW-DF2: by 4 to 7% for compounds with carbon, and by up to 18% for halides.", "In small crystals, 680 eV (six tested) or finer grids (five) moved the static energies by 0.6% at most. Another 3 Å on the least vacuum and the mesh's least repeat (eleven) moved them by up to 0.3%, or 2% in SbI3. A larger cell for the vibrations moved six crystals' entropies by up to 1.6%, and their lowest optical modes by up to 7%, but in 39 whose first cell had forces of over 0.04 eV/Å it moved the entropy by up to 6%, and in 17 of those a low mode by 10 to 58%. ", "For a random 30 early molecules of over 35 atoms, a longer search of the gas's shapes, from another seed, gained at most 0.6 kJ/mol (0.3% of the static energy). "], "spin": {"net_unpaired_electrons": "2", "about": "The lowest that was found in r²SCAN, for the molecule in its starting shape. It's held in both phases, with the crystal's molecules parallel.", "others_in_kJ_per_mol_above_it": {"0": 178}}, "sublimation": [{"change": "Ni(hfac)2(MeCN)2, crystal → Ni(hfac)2(MeCN)2, gas", "static_energy_kJ_per_mol": {"rev-vdW-DF2": 173.0, "r²SCAN-D4": 171.9, "r²SCAN+rVV10": 194.7, "range": "22.8 kJ/mol, 13% of their mean size"}, "enthalpy_at_298_K_kJ_per_mol_guessed_as_2RT_less": {"rev-vdW-DF2": 168.0, "r²SCAN-D4": 166.9, "r²SCAN+rVV10": 189.8, "range": "22.9 kJ/mol, 13% of their mean size"}}], "parts_of_the_first_static_energy_kJ_per_mol": {"parting_the_rigid_molecules_in_rev-vdW-DF2": 179.0, "their_relaxing_in_the_gas_in_rev-vdW-DF2": -6.1, "the_D4_term_of_r²SCAN-D4": 72.8}, "in_rev-vdW-DF2": {"mean_bonds_Å": {"measured": {"Ni–N": 2.066, "Ni–O": 2.018}, "relaxed_crystal": {"Ni–N": 2.001, "Ni–O": 2.027}, "gas": {"Ni–N": 2.011, "Ni–O": 2.027}}, "crystal": {"density_g_per_cm3": 1.842, "short_contacts_between_molecules_Å": {"O···H": 2.38, "C···C": 3.31, "N···C": 3.34, "Ni···C": 4.11}, "space_group": "Cmce", "hall_symbol": "-C 2ac 2", "cell_Å_and_degrees": [20.552, 7.034, 13.84, 90.0, 90.0, 90.0], "fractional_sites": "Ni 0.0000 0.5000 0.0000; F 0.7656 0.7143 0.8705; F 0.8418 0.9292 0.8928; F 0.8493 0.7277 0.7719; O 0.9314 0.6232 0.9154; N 0.0000 0.7338 0.0824; C 0.0000 0.8623 0.1349; C 0.8380 0.5000 0.0000; C 0.8708 0.6114 0.9315; C 0.0000 0.0174 0.2029; C 0.8307 0.7447 0.8661; H 0.7851 0.5000 0.0000; H 0.0000 0.1535 0.1638; H 0.5435 0.5072 0.2491"}, "gas": {"Ni(hfac)2(MeCN)2": {"search": "The learned potential OrbMol-v2 relaxed 24 shaken starts, with any groups turned, and no other isomer tried. DFT relaxed the shape that it has in the crystal's start, and the potential's lowest. They ended within 0.3 kJ/mol.", "ligand_atoms_at_bonding_distance": "Ni has 2 N and 4 O", "dipole_D_in_r²SCAN": 0.15, "structure_Å": "Ni 0.001 -0.002 -0.008; F -2.303 3.390 -3.453; F -1.595 4.180 -1.530; F -0.150 3.576 -3.073; F -4.258 -0.749 -3.172; F -4.199 -1.769 -1.229; F -2.882 -2.432 -2.859; F 2.295 -3.366 3.475; F 1.571 -4.180 1.568; F 0.138 -3.540 3.108; F 4.262 0.759 3.150; F 4.201 1.763 1.199; F 2.891 2.444 2.828; O -0.331 1.695 -1.063; O -1.558 -0.942 -0.900; O 0.333 -1.696 1.057; O 1.560 0.941 0.880; N -1.227 0.680 1.432; N 1.231 -0.693 -1.440; C -1.924 1.117 2.247; C 1.937 -1.158 -2.231; C -2.264 0.911 -2.267; C 2.259 -0.901 2.265; C -1.284 1.839 -1.881; C -2.314 -0.393 -1.752; C 1.280 -1.831 1.884; C 2.314 0.398 1.737; C -2.794 1.667 3.265; C 2.820 -1.742 -3.219; C -1.339 3.253 -2.497; C -3.426 -1.335 -2.262; C 1.327 -3.236 2.521; C 3.429 1.341 2.238; H -3.010 1.213 -2.996; H 3.002 -1.197 3.000; H -2.460 2.678 3.538; H -2.775 1.029 4.160; H -3.825 1.721 2.888; H 2.782 -1.158 -4.150; H 2.511 -2.776 -3.432; H 3.853 -1.747 -2.844"}}}, "run_times": ["r²SCAN single point on a molecule, to choose its spin, in VASP, 2 runs (41 atoms): 144 to 785 s each on 16 vCPUs (AMD EPYC).", "rev-vdW-DF2 relaxation of a crystal and its cell in VASP (82 atoms): 7,331 s on 16 vCPUs (Intel Xeon).", "single points on a crystal, up to r²SCAN+rVV10, in VASP (82 atoms): 2,027 s on 16 vCPUs (AMD EPYC).", "rev-vdW-DF2 single point on a molecule in its crystal's shape, in VASP (41 atoms): 256 s on 16 vCPUs (AMD EPYC).", "a search of a molecule's shapes, with the learned potential OrbMol-v2 (41 atoms): 87 s on 8 vCPUs (AMD EPYC).", "rev-vdW-DF2 relaxation of a molecule in VASP, 2 runs (41 atoms): 935 to 3,512 s each on 16 vCPUs (AMD EPYC).", "single points on a molecule, up to r²SCAN+rVV10, in VASP (41 atoms): 963 s on 16 vCPUs (AMD EPYC).", "single points on a molecule, up to PBE0, in VASP (41 atoms): 1,082 s on 16 vCPUs (AMD EPYC)."]}